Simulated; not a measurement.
{"formula": "AgSbO3", "space_group": "Fd-3m", "property": "relaxed structure and ground state", "method": {"name": "PBE0", "program": "dft", "in_general": "The crystal is relaxed with density functional theory in a plane-wave PAW code, using PBE0, a hybrid functional with a quarter of exact exchange, with spin. DFT starts from a learned potential's guess (PET-MAD or PET-OMat) where that lies near the starting structure, and from the starting structure too where the guess goes far. A few collinear magnetic orders are tried wherever a moment survives, and the relaxation keeps the starting symmetry unless such an order lowers it. All this is at 0 K, for perfectly ordered crystals, without zero-point energy, spin–orbit coupling, a Hubbard U or long-range dispersion forces. Here r²SCAN relaxes each crystal first and searches its magnetic orders. PBE0 then relaxes it again on a coarser k-mesh, and its energy is corrected to the usual mesh by the change that r²SCAN shows between the two. In HSE06, where we tested it, that leaves an error of about 2 meV per atom in an insulator, and up to 20 in a metal. Where both functionals give a crystal no moments and a gap of over 0.15 eV, and r²SCAN shows that the coarser mesh displaces its structure, that is corrected in the same way.", "caveats": ["PBE0 is meant for wide gaps. In our tests, those that it put under 5 eV were 0.5 eV too wide on average, though ZnO's and AgCl's were a little too narrow."]}, "structure": {"origin_choice": 2, "cell": {"a": 10.286}, "sites": [["Ag", "16c", 0, 0, 0], ["Sb", "16d", 0.5, 0.5, 0.5], ["O", "48f", 0.4268, 0.125, 0.125]], "relaxed_in": "PBE0", "starting_structure": "a measured one from the Crystallography Open Database", "before_relaxation": {"space_group": "Fd-3m", "origin_choice": 2, "cell": {"a": 10.244}, "sites": [["Ag", "16c", 0, 0, 0], ["Sb", "16d", 0.5, 0.5, 0.5], ["O", "48f", 0.426, 0.125, 0.125]]}}, "values": {"volume_Å3_per_atom": 13.6, "density_g_per_cm3": 6.78, "formation_energy_eV_per_atom": -1.04, "band_gap_eV": 2.88, "least_direct_gap_eV": 2.89, "magnetic_order": "none"}, "measured": ["Measured at 298 K: a = 10.244 Å (Laurita et al., Inorganic Chemistry, 2013; COD 4336321). The relaxed volume is 1.2% larger. In the measured cell, the relaxed fractional coordinates put every atom within 0.01 Å of its measured place."], "notes_on_the_results": {"notes": ["Relaxed AgSbO₃: space group Fd-3m, 20 atoms in the primitive cell, 13.60 Å³ per atom, 6.78 g/cm³", "Neighbours: Ag has 6 O at 2.57 Å. Sb has 6 O at 1.97 Å [SbO₆ octahedron, angles 86 to 94°]. O has 2 Sb at 1.97 Å (135° apart) and 2 Ag at 2.57 Å. The shortest Ag–Ag distance is 3.64 Å, Ag–Sb 3.64 Å and Sb–Sb 3.64 Å.", "Formation energy: −1.040 eV per atom, from fcc Ag (space group Fm-3m), rhombohedral Sb (space group R-3m) and O₂ molecules.", "Magnetism: no moments. No lower state with moments came from a search in r²SCAN, or from a start with high spins in PBE0.", "r²SCAN had relaxed the crystal to 13.60 Å³ per atom.", "Band gap (PBE0): 2.88 eV, indirect, from L to Γ. The least direct gap is 2.89 eV, at Γ. On this structure r²SCAN's gap is 1.00 eV, and direct. PBE0 is meant for wide gaps. In our tests, those that it put under 5 eV were 0.5 eV too wide on average, though ZnO's and AgCl's were a little too narrow."]}, "run_times": {"this_calculation": ["r²SCAN single point, 6 runs (20 atoms): from 6 s (4×4×4 k-mesh, spin-polarised) to 12 s (6×6×6 k-mesh) on 4 vCPUs, summing to 54 s.", "r²SCAN relaxation, 2 runs (20 atoms): 9 s (4×4×4 k-mesh, 6 steps) and 9 s (5×5×5 k-mesh, 2 steps) on 4 vCPUs.", "PBE0 single point, 3 runs (20 atoms): from 40 s (3×3×3 k-mesh, spin-polarised) to 55 s (4×4×4 k-mesh) on 16 vCPUs, summing to 2.3 min.", "PBE0 single point, 2 runs (20 atoms, 3×3×3 k-mesh): 33 s and 86 s (spin-polarised) on 16 vCPUs.", "PBEsol+U single point (20 atoms, 2×2×2 k-mesh, spin-polarised): 4 s on 4 vCPUs (AMD EPYC 9R45).", "PBE0 relaxation (20 atoms, 3×3×3 k-mesh, 4 steps): 52 s on 16 vCPUs (Intel Xeon).", "r²SCAN single point with band energies (20 atoms, 5×5×5 k-mesh, bands at 32 k-points): 12 s on 16 vCPUs (Intel Xeon).", "r²SCAN single point with band energies (20 atoms, 5×5×5 k-mesh, bands at 16 k-points): 12 s on 4 vCPUs (AMD EPYC).", "Together these used 91 vCPU-minutes."]}}